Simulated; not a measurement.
{"title": "Dissociative adsorption, on bare Ge(100), with buckled dimers (p(2×2)): MgCp₂ dissociates at its bond to Cp", "sort": "dissociative adsorption", "process": "Steps of this sort occur in chemical vapour and atomic layer deposition. These molecules and this surface are one of many combinations that were calculated for comparison, and need not be a working process.", "equation": "MgCp₂ → Mg(C₅H₅)* + C₅H₅*", "notation": "A star marks what is bound to the surface. Cp is cyclopentadienyl.", "surface": "bare Ge(100), with buckled dimers (p(2×2))", "molecules": ["MgCp₂, bis(cyclopentadienyl)magnesium"], "series": [{"series": "on several surfaces: MgCp₂ dissociates at its bond to Cp", "what_changes": "the surface", "here": "bare Ge(100), with buckled dimers (p(2×2))"}], "method": {"slab": "The slab was cut from the bulk crystal, with 7 atomic layers and an H-capped back. The lowest 2 layers and their H are held. The cell has r²SCAN+rVV10's own lattice constants. The p(2×2) buckling stands in for the real face's closely related c(4×2). For this record DFT relaxed all but the 32 held atoms of the slab's 72 (Ge₅₆H₁₆), in a periodic cell of 11.31 by 11.31 Å at 90° (1.28 nm²) that is 30 Å high.", "dft": "Plane-wave PAW DFT in our DFT code, with a cutoff of 510 eV (around which the plane waves fade out), a 2×2 mesh of k-points shifted from Γ by 0.5 and 0.5 of a step, Gaussian smearing of 0.01 eV and a dipole correction. Each gas is one molecule in a box, at the same cutoff. Structures were converged on r²SCAN+rVV10's own forces, to 0.03 eV/Å unless a doubt says otherwise, by our optimiser, in which a learned potential only chooses the next point. Each energy is then a single point with a search for lower electronic states, magnetic ones included. The values in HSE06-D3(BJ), rev-vdW-DF2 and RPBE are such single points on r²SCAN+rVV10's structures, and not those methods' own minima or saddles. RPBE has no dispersion term, so can put a state that dispersion binds, as it does a large adsorbed molecule, far too high. The values on a finer k-mesh are single points on the same structures. VASP 6.6.1 repeated r²SCAN+rVV10's single points, with its own PAW datasets and a cutoff of 600 eV.", "search": "Paths were searched with the potential PET-MAD (PET-MAD-S 1.6, learned from r²SCAN without spin), with D3(BJ) added. From 8 choices of reacting atoms it relaxed 279 poses with the bonds half made, tried to climb from 36 of them to saddles, and drove the bonds from 52 other starts, and found 32 paths, repeats included. The choices were of these sorts: with the molecule's Mg brought to a Ge atom bonded to three Ge, and its C to a Ge atom bonded to three Ge, across the bond between those; with the molecule's Mg brought to a Ge atom bonded to three Ge, and its C to a Ge atom bonded to three Ge. A second learned potential made 174 further searches for saddles and relaxed 200 poses of the adsorbed gas. 7 of the lowest paths were then tried in DFT. The record gives one that runs downhill from the gas if there is one, and otherwise the lowest, preferring those without side reactions. Each saddle has a negative curvature in DFT, and was followed down on both sides. A lower path, or another reaction altogether, may exist. Any barrier between the gas and the path's start wasn't searched for in DFT.", "zero_point_terms": "They are harmonic, from the vibrations of 21 atoms at and around the reacting bonds, with all the others held. Each is for r²SCAN+rVV10's own states, and needn't suit a method whose value is between others. None is given for a value whose free molecule isn't wholly among those atoms.", "warnings": "The optimiser's points go through the program's interface for dynamics, which can warn of a trajectory's energy whenever the search jumps to an unrelated structure. A real change of electronic state at a given structure shows against its single point, and is then listed as a doubt."}, "known_errors": ["This sort of step missed our check against measurements. Against 2 measured activation energies of water's and methanol's sticking on Si(001), with zero-point terms added, r²SCAN+rVV10 was off by 0.45 eV on average (123% of their mean size), and too low in each. On the same structures the error was 0.27 eV (74%) in HSE06-D3(BJ), 0.33 eV (92%) in rev-vdW-DF2, 0.15 eV (40%) in RPBE. An apparent activation energy of sticking is only a rough measure of the saddle's energy from the gas. No precursor was checked.", "In 97 random steps of this kind, searched with one potential, a second search with twice the tries found a path more than 0.1 eV lower, or one with no barrier, in 16, where barriers averaged 0.9 eV. Three slower ones hadn't ended, and neither search can find a mechanism that wasn't among its routes.", "On our structures, mostly of non-metals, VASP's single points repeated 133 of r²SCAN+rVV10's barriers to 0.008 eV on average (1% of their mean size), and 159 reaction energies to 0.012 eV (1%). A finer k-mesh moved such values by under 0.01 eV on average (under 1%), and by 0.17 eV at most.", "Energies are electronic ones, extrapolated to no smearing, with no zero-point, thermal or entropy terms and no spin–orbit coupling. They hold for this slab and coverage, and the slab's size wasn't varied for this case."], "reacting_bonds": {"site_and_mechanism": "with the molecule's Mg brought to a Ge atom bonded to three Ge, and its C to a Ge atom bonded to three Ge", "bonds_to_form": ["Mg73–Ge52", "C74–Ge53"], "bonds_to_break": ["Mg73–C74", "Mg73–C75", "Mg73–C76", "Mg73–C77", "Mg73–C78"]}, "outcome": "4 saddles were found on the path.", "values": [{"quantity": "barrier", "definition": "The energy of saddle 4 less that of intermediate 1. It's the path's largest rise from a minimum to a later saddle.", "eV": {"r²SCAN+rVV10": 0.61, "HSE06-D3(BJ)": 0.52, "rev-vdW-DF2": 0.6, "RPBE": 1.0, "r²SCAN+rVV10 on a finer k-mesh": 0.61, "r²SCAN+rVV10 in VASP": 0.62}, "agreement": "The slab's 3 methods with dispersion span 0.09 eV, or 15% of r²SCAN+rVV10's value.", "zero_point_term_to_add_eV": {"r²SCAN+rVV10": -0.04}}, {"quantity": "saddle's energy from the gas", "definition": "The energy of saddle 4 less that of the reactants apart. It's negative where the saddle lies below the gas's level.", "eV": {"r²SCAN+rVV10": -0.75, "HSE06-D3(BJ)": -1.0, "rev-vdW-DF2": -0.5, "RPBE": 1.13, "r²SCAN+rVV10 on a finer k-mesh": -0.74, "r²SCAN+rVV10 in VASP": -0.77}, "agreement": "The slab's 3 methods with dispersion agree on the sign, and span 0.50 eV, or 67% of r²SCAN+rVV10's value. RPBE, without dispersion, has the opposite sign to r²SCAN+rVV10."}, {"quantity": "reverse barrier", "definition": "The energy of saddle 1 less that of intermediate 1. It's the largest such rise on the way back from the path's end.", "eV": {"r²SCAN+rVV10": 0.43, "HSE06-D3(BJ)": 0.45, "rev-vdW-DF2": 0.37, "RPBE": 0.3, "r²SCAN+rVV10 on a finer k-mesh": 0.43, "r²SCAN+rVV10 in VASP": 0.43}, "agreement": "The slab's 3 methods with dispersion span 0.08 eV, or 19% of r²SCAN+rVV10's value.", "zero_point_term_to_add_eV": {"r²SCAN+rVV10": 0.0}}, {"quantity": "largest rise", "definition": "Each method's own largest rise from one state to a later one, between the reactants and the products, among the states that it calculated. In r²SCAN+rVV10 it's from intermediate 1 to saddle 4.", "eV": {"r²SCAN+rVV10": 0.61, "HSE06-D3(BJ)": 0.52, "rev-vdW-DF2": 0.6, "RPBE": 1.13, "r²SCAN+rVV10 on a finer k-mesh": 0.61, "r²SCAN+rVV10 in VASP": 0.62}, "agreement": "The slab's 3 methods with dispersion span 0.09 eV, or 15% of r²SCAN+rVV10's value.", "zero_point_term_to_add_eV": {"r²SCAN+rVV10": -0.04}}, {"quantity": "adsorption energy", "definition": "The energy of the path's start less that of the reactants apart. It's negative where the gas binds, before it reacts. Only places near the reacting sites were searched.", "eV": {"r²SCAN+rVV10": -0.96, "HSE06-D3(BJ)": -1.07, "rev-vdW-DF2": -0.76, "RPBE": 0.32, "r²SCAN+rVV10 on a finer k-mesh": -0.95, "r²SCAN+rVV10 in VASP": -0.98}, "agreement": "The slab's 3 methods with dispersion agree on the sign, and span 0.31 eV, or 32% of r²SCAN+rVV10's value. RPBE, without dispersion, has the opposite sign to r²SCAN+rVV10."}, {"quantity": "reaction energy", "definition": "The energy of the path's end less that of the reactants apart. It's negative where the step releases energy. The product is the minimum in which this path ends, and may not be the lowest.", "eV": {"r²SCAN+rVV10": -0.91, "HSE06-D3(BJ)": -1.25, "rev-vdW-DF2": -0.7, "RPBE": 0.92, "r²SCAN+rVV10 on a finer k-mesh": -0.9, "r²SCAN+rVV10 in VASP": -0.92}, "agreement": "The slab's 3 methods with dispersion agree on the sign, and span 0.55 eV, or 60% of r²SCAN+rVV10's value. RPBE, without dispersion, has the opposite sign to r²SCAN+rVV10."}, {"quantity": "reaction energy to the lowest product found", "definition": "The same equation's energy, to the lowest product of a separate search over sites and conformers, which a learned potential proposed and DFT relaxed. No path to that product was calculated. This case's series take this value. Its route or site, before it relaxed: with the molecule's Mg brought to a Ge atom bonded to three Ge, and its C to a Ge atom bonded to three Ge, across the bond between those. In it Ge49 is bonded to Ge41, Ge42, Ge52 and Mg73; Ge52 is bonded to C84, Ge45, Ge44 and Ge49; Mg73 is bonded to C74, C75, C78, C77, C76, Ge49 and Ge50; C84 is bonded to H89, C88, C85 and Ge52; C85 is bonded to H90, C86 and C84; C86 is bonded to H91, C85 and C87; C87 is bonded to H92, C88, C86 and Ge53; C88 is bonded to H93, C87 and C84.", "eV": {"r²SCAN+rVV10": -1.39, "HSE06-D3(BJ)": -1.53, "rev-vdW-DF2": -1.08, "RPBE": 0.2, "r²SCAN+rVV10 on a finer k-mesh": -1.39, "r²SCAN+rVV10 in VASP": -1.42}, "agreement": "The slab's 3 methods with dispersion agree on the sign, and span 0.45 eV, or 32% of r²SCAN+rVV10's value. RPBE, without dispersion, has the opposite sign to r²SCAN+rVV10."}], "rate_constants": {"about": "log₁₀ of rates in s⁻¹ over one saddle at one site, by harmonic transition-state theory. Each takes its method's energies, and r²SCAN+rVV10's quantum vibrations of the atoms that the zero-point terms cover, with those under 50 cm⁻¹ raised to that. The spread is that of the methods with dispersion. It isn't the whole error, since tunnelling, other paths, anharmonic motion and the other atoms' entropy are left out. None is given where a barrier is too low for the theory, or from a molecule that the method binds by under 3kT. They haven't been checked against measurements, and aren't rates of growth or etching.", "tables": [{"of": "From intermediate 1 over saddle 4.", "rates": [{"celsius": 100, "log10_per_second": {"r²SCAN+rVV10": 5.2, "HSE06-D3(BJ)": 6.5, "rev-vdW-DF2": 5.4, "RPBE": null}, "spread_in_decades": 1.3}, {"celsius": 200, "log10_per_second": {"r²SCAN+rVV10": 6.9, "HSE06-D3(BJ)": 7.9, "rev-vdW-DF2": 7.0, "RPBE": null}, "spread_in_decades": 1.0}, {"celsius": 300, "log10_per_second": {"r²SCAN+rVV10": 8.0, "HSE06-D3(BJ)": 8.8, "rev-vdW-DF2": 8.1, "RPBE": null}, "spread_in_decades": 0.8}, {"celsius": 400, "log10_per_second": {"r²SCAN+rVV10": 8.8, "HSE06-D3(BJ)": 9.5, "rev-vdW-DF2": 8.8, "RPBE": null}, "spread_in_decades": 0.7}]}]}, "notes": ["Where two minima follow each other on the path, the saddle between them wasn't located. They can differ in conformation or in bonding.", "HSE06-D3(BJ)'s values are less sure, since the program warned of saddle 2 (dispersion reference change)."], "states": {"about": "All of these are r²SCAN+rVV10's, unless a key names another method. An atom's number is its place in the cell, and a bonded neighbour is any atom within about 1.3 times the sum of the covalent radii, which at a saddle can be a mere contact. Energies count from the surface before the step, with any arriving gas far away. An imaginary wavenumber is from DFT's curvature along a direction that the optimiser's model gave, so its size is a lower limit. Bader's charges are left out where their basins were doubtful, and on a slab with covalent bonds between like atoms, where their signs can mislead. Löwdin's are on another scale, and are too positive by the electrons that their orbitals miss, as their mean shows. A slab's gap and edges are those of the whole thin slab at its k-points, surface states and underside included, so they aren't the material's own. Those points omit Γ, so they can overstate even the slab's gap, and serve only to compare states. Where a molecule has no bound empty level, its LUMO is a state of its box. The dipole is the whole cell's, and is positive where its positive end is on top.", "in_order": [{"state": "the surface before the step", "is": "a minimum", "bonded_neighbours_Å": {"Ge52": "Ge44 2.53, Ge45 2.53, Ge49 2.53", "Ge53": "Ge46 2.44, Ge45 2.44, Ge50 2.53"}, "loewdin_charges_e": {"Ge52": -0.09, "Ge53": 0.2, "mean of all atoms": 0.03}, "gap_eV": {"r²SCAN+rVV10": 0.42, "HSE06-D3(BJ)": 0.76}, "band_edges_from_the_vacuum_eV": {"r²SCAN+rVV10": {"highest_filled": -5.0, "lowest_empty": -4.58}, "HSE06-D3(BJ)": {"highest_filled": -5.1, "lowest_empty": -4.34}}, "dipole_e_Å": -0.15}, {"state": "the arriving gas", "is": "a molecule of MgC₁₀H₁₀", "lengths_Å": {"Mg73–C74": 2.32, "Mg73–C75": 2.32, "Mg73–C76": 2.32, "Mg73–C77": 2.32, "Mg73–C78": 2.32}, "bonded_neighbours_Å": {"Mg73": "10 C at 2.32 to 2.32", "C74": "H79 1.08, C78 1.42, C75 1.42, Mg73 2.32", "C75": "H80 1.08, C74 1.42, C76 1.42, Mg73 2.32", "C76": "H81 1.08, C77 1.42, C75 1.42, Mg73 2.32", "C77": "H82 1.08, C76 1.42, C78 1.42, Mg73 2.32", "C78": "H83 1.08, C74 1.42, C77 1.42, Mg73 2.32"}, "loewdin_charges_e": {"Mg73": 1.8, "C74": -0.3, "C75": -0.3, "C76": -0.3, "C77": -0.3, "C78": -0.3, "mean of all atoms": 0.04}, "homo_lumo_gap_eV": {"r²SCAN+rVV10": 5.27, "HSE06-D3(BJ)": 5.42}}, {"state": "the path's start", "is": "a minimum", "energy_eV": -0.96, "lengths_Å": {"Mg73–Ge52": 5.42, "C74–Ge53": 2.32, "Mg73–C74": 2.4, "Mg73–C75": 2.3, "Mg73–C76": 2.32, "Mg73–C77": 2.39, "Mg73–C78": 2.42}, "bonded_neighbours_Å": {"Ge52": "Ge44 2.51, Ge49 2.52, Ge45 2.52", "Ge53": "C74 2.32, Ge46 2.47, Ge45 2.47, Ge50 2.58", "Mg73": "10 C at 2.29 to 2.42", "C74": "H79 1.09, C78 1.44, C75 1.45, Ge53 2.32, Mg73 2.40", "C75": "H80 1.08, C76 1.40, C74 1.45, Mg73 2.30", "C76": "H81 1.08, C75 1.40, C77 1.43, Mg73 2.32", "C77": "H82 1.08, C78 1.40, C76 1.43, Mg73 2.39", "C78": "H83 1.08, C77 1.40, C74 1.44, Mg73 2.42"}, "loewdin_charges_e": {"Ge52": -0.18, "Ge53": 0.25, "Mg73": 1.79, "C74": -0.31, "C75": -0.25, "C76": -0.26, "C77": -0.24, "C78": -0.24, "mean of all atoms": 0.03}, "gap_eV": {"r²SCAN+rVV10": 0.5, "HSE06-D3(BJ)": 0.84}, "dipole_e_Å": 0.46}, {"state": "saddle 1", "is": "a saddle", "energy_eV": -0.93, "lengths_Å": {"Mg73–Ge52": 5.47, "C74–Ge53": 2.31, "Mg73–C74": 2.5, "Mg73–C75": 2.28, "Mg73–C76": 2.31, "Mg73–C77": 2.5, "Mg73–C78": 2.6}, "angles_deg": {"C74–Mg73–Ge52": 41, "C75–Mg73–Ge52": 59, "C76–Mg73–Ge52": 93, "C77–Mg73–Ge52": 96, "C78–Mg73–Ge52": 68, "Mg73–C74–Ge53": 153}, "imaginary_wavenumber_per_cm": 40, "bonded_neighbours_Å": {"Ge52": "Ge49 2.51, Ge44 2.51, Ge45 2.52", "Ge53": "C74 2.31, Ge46 2.47, Ge45 2.47, Ge50 2.59", "Mg73": "10 C at 2.28 to 2.60", "C74": "H79 1.09, C78 1.44, C75 1.45, Ge53 2.31, Mg73 2.50", "C75": "H80 1.08, C76 1.40, C74 1.45, Mg73 2.28", "C76": "H81 1.08, C75 1.40, C77 1.43, Mg73 2.31", "C77": "H82 1.08, C78 1.39, C76 1.43, Mg73 2.50", "C78": "H83 1.08, C77 1.39, C74 1.44, Mg73 2.60"}, "loewdin_charges_e": {"Ge52": -0.18, "Ge53": 0.25, "Mg73": 1.77, "C74": -0.29, "C75": -0.27, "C76": -0.27, "C77": -0.23, "C78": -0.21, "mean of all atoms": 0.03}, "gap_eV": {"r²SCAN+rVV10": 0.5, "HSE06-D3(BJ)": 0.84}, "dipole_e_Å": 0.36}, {"state": "intermediate 1", "is": "a minimum", "energy_eV": -1.36, "lengths_Å": {"Mg73–Ge52": 5.73, "C74–Ge53": 2.13, "Mg73–C74": 3.34, "Mg73–C75": 2.38, "Mg73–C76": 2.55, "Mg73–C77": 3.49, "Mg73–C78": 3.85}, "bonded_neighbours_Å": {"Ge52": "Ge49 2.51, Ge44 2.51, Ge45 2.53", "Ge53": "C74 2.13, Ge46 2.47, Ge45 2.48, Ge50 2.58", "Mg73": "C86 2.30, C87 2.31, C85 2.32, C88 2.33, C84 2.34, C75 2.38, C76 2.55, Ge56 2.66", "C74": "H79 1.09, C78 1.45, C75 1.46, Ge53 2.13", "C75": "H80 1.09, C76 1.39, C74 1.46, Mg73 2.38", "C76": "H81 1.09, C75 1.39, C77 1.43, Mg73 2.55", "C77": "H82 1.08, C78 1.37, C76 1.43", "C78": "H83 1.08, C77 1.37, C74 1.45"}, "loewdin_charges_e": {"Ge52": -0.16, "Ge53": 0.25, "Mg73": 1.63, "C74": -0.25, "C75": -0.28, "C76": -0.22, "C77": -0.16, "C78": -0.13, "mean of all atoms": 0.03}, "gap_eV": {"r²SCAN+rVV10": 0.49, "HSE06-D3(BJ)": 0.84}, "dipole_e_Å": 0.1, "other_bonds_since_the_reactants": "Ge56–Mg73 formed"}, {"state": "intermediate 2", "is": "a minimum", "energy_eV": -1.36, "lengths_Å": {"Mg73–Ge52": 5.64, "C74–Ge53": 2.13, "Mg73–C74": 3.34, "Mg73–C75": 2.37, "Mg73–C76": 2.59, "Mg73–C77": 3.53, "Mg73–C78": 3.88}, "other_bonds_since_the_reactants": "Ge56–Mg73 formed"}, {"state": "saddle 2", "is": "a saddle", "energy_eV": -1.18, "lengths_Å": {"Mg73–Ge52": 4.89, "C74–Ge53": 2.12, "Mg73–C74": 3.37, "Mg73–C75": 2.36, "Mg73–C76": 2.96, "Mg73–C77": 3.99, "Mg73–C78": 4.17}, "angles_deg": {"C74–Mg73–Ge52": 52, "C75–Mg73–Ge52": 68, "C76–Mg73–Ge52": 93, "C77–Mg73–Ge52": 86, "C78–Mg73–Ge52": 67, "Mg73–C74–Ge53": 123}, "imaginary_wavenumber_per_cm": 36, "bonded_neighbours_Å": {"Ge52": "Ge49 2.50, Ge44 2.51, Ge45 2.52", "Ge53": "C74 2.12, Ge46 2.47, Ge45 2.48, Ge50 2.58", "Mg73": "C86 2.30, C87 2.31, C75 2.36, C85 2.46, C88 2.47, C84 2.56, Ge56 2.62, Ge48 3.09", "C74": "H79 1.09, C78 1.45, C75 1.47, Ge53 2.12", "C75": "H80 1.09, C76 1.39, C74 1.47, Mg73 2.36", "C76": "H81 1.08, C75 1.39, C77 1.42", "C77": "H82 1.08, C78 1.37, C76 1.42", "C78": "H83 1.08, C77 1.37, C74 1.45"}, "loewdin_charges_e": {"Ge52": -0.19, "Ge53": 0.24, "Mg73": 1.62, "C74": -0.26, "C75": -0.34, "C76": -0.13, "C77": -0.16, "C78": -0.11, "mean of all atoms": 0.03}, "gap_eV": {"r²SCAN+rVV10": 0.58, "HSE06-D3(BJ)": 0.93}, "dipole_e_Å": 0.36, "other_bonds_since_the_reactants": "Ge48–Mg73 and Ge56–Mg73 formed"}, {"state": "intermediate 3", "is": "a minimum", "energy_eV": -1.22, "lengths_Å": {"Mg73–Ge52": 4.78, "C74–Ge53": 2.13, "Mg73–C74": 3.31, "Mg73–C75": 2.3, "Mg73–C76": 2.98, "Mg73–C77": 4.02, "Mg73–C78": 4.16}, "other_bonds_since_the_reactants": "Ge48–Mg73, Ge55–C84 and Ge56–Mg73 formed, and Mg73–C84 parted"}, {"state": "saddle 3", "is": "a saddle", "energy_eV": -0.8, "lengths_Å": {"Mg73–Ge52": 3.12, "C74–Ge53": 2.1, "Mg73–C74": 2.93, "Mg73–C75": 2.33, "Mg73–C76": 3.47, "Mg73–C77": 4.35, "Mg73–C78": 4.11}, "angles_deg": {"C74–Mg73–Ge52": 77, "C75–Mg73–Ge52": 106, "C76–Mg73–Ge52": 118, "C77–Mg73–Ge52": 104, "C78–Mg73–Ge52": 86, "Mg73–C74–Ge53": 102}, "imaginary_wavenumber_per_cm": 40, "bonded_neighbours_Å": {"Ge52": "Ge44 2.50, Ge49 2.52, Ge45 2.56, Mg73 3.12", "Ge53": "C74 2.10, Ge46 2.48, Ge45 2.49, Ge50 2.56", "Mg73": "C87 2.28, C75 2.33, C88 2.58, Ge48 2.83, Ge45 3.08, Ge52 3.12", "C74": "H79 1.10, C78 1.44, C75 1.49, Ge53 2.10", "C75": "H80 1.10, C76 1.39, C74 1.49, Mg73 2.33", "C76": "H81 1.08, C75 1.39, C77 1.42", "C77": "H82 1.08, C78 1.38, C76 1.42", "C78": "H83 1.08, C77 1.38, C74 1.44"}, "loewdin_charges_e": {"Ge52": -0.34, "Ge53": 0.24, "Mg73": 1.59, "C74": -0.28, "C75": -0.37, "C76": -0.09, "C77": -0.15, "C78": -0.11, "mean of all atoms": 0.03}, "gap_eV": {"r²SCAN+rVV10": 0.6, "HSE06-D3(BJ)": 0.95}, "dipole_e_Å": 0.33, "other_bonds_since_the_reactants": "Ge45–Mg73, Ge48–Mg73 and Ge55–C84 formed, and Mg73–C84 and Mg73–C85 parted"}, {"state": "intermediate 4", "is": "a minimum", "energy_eV": -0.8, "lengths_Å": {"Mg73–Ge52": 2.92, "C74–Ge53": 2.09, "Mg73–C74": 2.9, "Mg73–C75": 2.36, "Mg73–C76": 3.53, "Mg73–C77": 4.39, "Mg73–C78": 4.1}, "other_bonds_since_the_reactants": "Ge45–Mg73, Ge48–Mg73 and Ge55–C84 formed, and Mg73–C84, Mg73–C85 and Mg73–C86 parted"}, {"state": "saddle 4", "is": "a saddle", "energy_eV": -0.75, "lengths_Å": {"Mg73–Ge52": 2.82, "C74–Ge53": 2.06, "Mg73–C74": 3.28, "Mg73–C75": 2.87, "Mg73–C76": 4.12, "Mg73–C77": 5.0, "Mg73–C78": 4.62}, "angles_deg": {"C74–Mg73–Ge52": 80, "C75–Mg73–Ge52": 106, "C76–Mg73–Ge52": 114, "C77–Mg73–Ge52": 101, "C78–Mg73–Ge52": 85, "Mg73–C74–Ge53": 94}, "imaginary_wavenumber_per_cm": 56, "bonded_neighbours_Å": {"Ge52": "Ge44 2.50, Ge49 2.51, Ge45 2.59, Mg73 2.82", "Ge53": "C74 2.06, Ge46 2.47, Ge45 2.49, Ge50 2.56", "Mg73": "C87 2.33, C88 2.45, Ge52 2.82, Ge45 2.86, Ge48 2.86, Ge40 3.14", "C74": "H79 1.09, C78 1.46, C75 1.47, Ge53 2.06", "C75": "H80 1.09, C76 1.37, C74 1.47", "C76": "H81 1.08, C75 1.37, C77 1.43", "C77": "H82 1.08, C78 1.37, C76 1.43", "C78": "H83 1.08, C77 1.37, C74 1.46"}, "loewdin_charges_e": {"Ge52": -0.39, "Ge53": 0.25, "Mg73": 1.56, "C74": -0.28, "C75": -0.22, "C76": -0.13, "C77": -0.14, "C78": -0.14, "mean of all atoms": 0.03}, "gap_eV": {"r²SCAN+rVV10": 0.59, "HSE06-D3(BJ)": 0.94}, "dipole_e_Å": 0.18, "other_bonds_since_the_reactants": "Ge40–Mg73, Ge45–Mg73, Ge48–Mg73 and Ge55–C84 formed, and Mg73–C84, Mg73–C85 and Mg73–C86 parted"}, {"state": "the path's end", "is": "a minimum", "energy_eV": -0.91, "lengths_Å": {"Mg73–Ge52": 2.81, "C74–Ge53": 2.05, "Mg73–C74": 4.78, "Mg73–C75": 4.56, "Mg73–C76": 5.86, "Mg73–C77": 6.75, "Mg73–C78": 6.24}, "bonded_neighbours_Å": {"Ge52": "Ge49 2.50, Ge44 2.56, Ge45 2.59, Mg73 2.81", "Ge53": "C74 2.05, Ge46 2.47, Ge45 2.48, Ge50 2.58", "Mg73": "C88 2.34, 8 Ge at 2.81 to 3.25", "C74": "H79 1.09, C75 1.47, C78 1.47, Ge53 2.05", "C75": "H80 1.08, C76 1.36, C74 1.47", "C76": "H81 1.08, C75 1.36, C77 1.44", "C77": "H82 1.08, C78 1.36, C76 1.44", "C78": "H83 1.08, C77 1.36, C74 1.47"}, "loewdin_charges_e": {"Ge52": -0.35, "Ge53": 0.27, "Mg73": 1.55, "C74": -0.26, "C75": -0.15, "C76": -0.16, "C77": -0.14, "C78": -0.16, "mean of all atoms": 0.03}, "gap_eV": {"r²SCAN+rVV10": 0.64, "HSE06-D3(BJ)": 0.98}, "dipole_e_Å": 0.0, "other_bonds_since_the_reactants": "Ge39–Mg73, Ge40–Mg73, Ge44–Mg73, Ge45–Mg73, Ge47–Mg73, Ge48–Mg73, Ge55–Mg73 and Ge55–C84 formed, and Mg73–C84, Mg73–C85 and Mg73–C86 parted"}]}, "structures": {"about": "Positions in Å of the reacting groups and the atoms that hold them, with the vacuum along +z. The slab is periodic in its plane, so two bonded atoms may be printed a cell apart. The minima and saddles are r²SCAN+rVV10's.", "the path's start": "Ge39 8.51 -0.02 12.71; Ge40 11.32 2.83 12.72; Ge44 7.14 1.55 14.04; Ge45 9.74 4.26 13.99; Ge46 12.73 7.22 14.06; Ge47 9.87 -1.60 14.07; Ge48 12.89 1.43 14.07; Ge49 6.37 4.95 14.82; Ge50 8.89 8.05 15.71; Ge52 8.08 3.28 15.61; Ge53 10.66 6.30 15.05; Ge55 12.01 -0.72 14.83; Ge56 14.66 2.29 15.65; Mg73 12.38 4.15 18.79; C74 11.13 5.31 17.10; C75 12.36 4.76 16.57; C76 13.43 5.44 17.18; C77 12.89 6.38 18.11; C78 11.50 6.29 18.08; H79 10.17 4.80 17.07; H80 12.43 3.98 15.83; H81 14.48 5.31 16.94; H82 13.47 7.08 18.70; H83 10.81 6.87 18.67; C84 12.31 1.87 19.11; C85 13.39 2.38 19.87; C86 12.85 3.26 20.85; C87 11.44 3.28 20.69; C88 11.11 2.42 19.62; H89 12.39 1.18 18.28; H90 14.43 2.14 19.73; H91 13.42 3.79 21.60; H92 10.74 3.84 21.30; H93 10.11 2.22 19.25", "saddle 1": "Ge39 8.51 -0.03 12.72; Ge40 11.32 2.83 12.72; Ge44 7.14 1.55 14.04; Ge45 9.75 4.27 13.98; Ge46 12.72 7.23 14.05; Ge47 9.86 -1.61 14.08; Ge48 12.88 1.42 14.07; Ge49 6.37 4.95 14.82; Ge50 8.90 8.04 15.74; Ge52 8.09 3.28 15.60; Ge53 10.67 6.28 15.07; Ge55 12.00 -0.72 14.83; Ge56 14.66 2.29 15.65; Mg73 12.77 3.74 18.39; C74 11.25 5.18 17.01; C75 12.50 4.78 16.38; C76 13.55 5.44 17.03; C77 12.99 6.21 18.10; C78 11.61 6.04 18.09; H79 10.33 4.60 16.97; H80 12.58 4.13 15.51; H81 14.58 5.43 16.73; H82 13.55 6.85 18.76; H83 10.91 6.48 18.79; C84 12.56 1.49 18.86; C85 13.63 2.00 19.64; C86 13.10 2.97 20.53; C87 11.70 3.06 20.30; C88 11.37 2.14 19.27; H89 12.64 0.73 18.10; H90 14.67 1.70 19.56; H91 13.66 3.53 21.26; H92 11.01 3.70 20.83; H93 10.38 1.96 18.88", "saddle 2": "Ge39 8.54 -0.02 12.72; Ge40 11.29 2.86 12.70; Ge44 7.16 1.58 14.01; Ge45 9.75 4.31 14.00; Ge46 12.70 7.22 14.12; Ge47 9.93 -1.56 14.09; Ge48 12.90 1.43 13.96; Ge49 6.42 5.02 14.83; Ge50 8.94 8.09 15.73; Ge52 8.07 3.30 15.59; Ge53 10.68 6.27 15.19; Ge55 12.02 -0.61 15.05; Ge56 14.79 2.27 15.43; Mg73 12.65 2.19 16.94; C74 11.14 5.20 16.96; C75 12.37 4.51 16.55; C76 13.42 5.03 17.30; C77 12.90 5.95 18.25; C78 11.54 6.05 18.06; H79 10.19 4.67 17.03; H80 12.49 4.06 15.56; H81 14.47 4.83 17.13; H82 13.49 6.51 18.96; H83 10.85 6.65 18.65; C84 11.41 0.02 17.49; C85 12.54 0.19 18.35; C86 12.37 1.38 19.07; C87 11.13 1.97 18.66; C88 10.55 1.14 17.69; H89 11.06 -0.95 17.15; H90 13.37 -0.51 18.45; H91 13.04 1.78 19.81; H92 10.72 2.90 19.03; H93 9.59 1.30 17.21", "saddle 3": "Ge39 8.53 -0.04 12.71; Ge40 11.33 2.84 12.69; Ge44 7.15 1.54 14.01; Ge45 9.77 4.34 13.93; Ge46 12.71 7.24 14.09; Ge47 9.92 -1.59 14.03; Ge48 12.88 1.41 14.11; Ge49 6.41 4.99 14.84; Ge50 8.89 8.12 15.67; Ge52 8.11 3.26 15.55; Ge53 10.65 6.34 15.13; Ge55 11.89 -0.64 15.19; Ge56 14.71 2.31 15.64; Mg73 11.10 2.52 16.02; C74 10.97 5.31 16.93; C75 12.18 4.51 16.59; C76 13.18 4.90 17.47; C77 12.65 5.81 18.41; C78 11.33 6.05 18.11; H79 9.97 4.85 16.95; H80 12.46 4.23 15.56; H81 14.22 4.61 17.38; H82 13.21 6.27 19.22; H83 10.63 6.64 18.68; C84 11.23 -0.37 17.23; C85 12.32 0.26 17.95; C86 11.90 1.49 18.40; C87 10.51 1.65 18.05; C88 10.10 0.53 17.33; H89 11.04 -1.44 17.33; H90 13.31 -0.16 18.05; H91 12.50 2.22 18.92; H92 9.87 2.48 18.33; H93 9.10 0.32 16.97", "saddle 4": "Ge39 8.53 -0.04 12.70; Ge40 11.33 2.84 12.69; Ge44 7.12 1.52 13.99; Ge45 9.77 4.37 13.93; Ge46 12.70 7.22 14.10; Ge47 9.92 -1.59 14.04; Ge48 12.89 1.42 14.14; Ge49 6.39 5.01 14.83; Ge50 8.90 8.11 15.68; Ge52 8.05 3.27 15.53; Ge53 10.66 6.32 15.17; Ge55 11.90 -0.65 15.20; Ge56 14.71 2.33 15.66; Mg73 10.71 2.37 15.74; C74 11.03 5.38 16.97; C75 12.24 4.60 16.69; C76 13.27 5.10 17.44; C77 12.77 6.15 18.28; C78 11.44 6.32 18.03; H79 10.06 4.89 17.10; H80 12.41 3.96 15.82; H81 14.31 4.80 17.37; H82 13.36 6.73 18.97; H83 10.76 7.00 18.52; C84 11.26 -0.36 17.25; C85 12.39 0.26 17.91; C86 12.04 1.53 18.30; C87 10.66 1.74 17.98; C88 10.17 0.60 17.34; H89 11.04 -1.42 17.37; H90 13.36 -0.20 18.01; H91 12.69 2.26 18.75; H92 10.07 2.60 18.25; H93 9.14 0.40 17.07", "the path's end": "Ge39 8.51 -0.03 12.68; Ge40 11.34 2.86 12.72; Ge44 7.08 1.54 14.00; Ge45 9.78 4.34 14.05; Ge46 12.68 7.21 14.12; Ge47 9.91 -1.61 14.03; Ge48 12.88 1.41 14.15; Ge49 6.32 5.03 14.77; Ge50 8.89 8.10 15.68; Ge52 7.96 3.33 15.60; Ge53 10.69 6.30 15.27; Ge55 11.93 -0.69 15.20; Ge56 14.67 2.35 15.67; Mg73 10.00 1.50 14.98; C74 11.17 5.60 17.14; C75 12.41 4.85 16.92; C76 13.44 5.52 17.50; C77 12.92 6.69 18.16; C78 11.57 6.74 17.98; H79 10.26 5.06 17.40; H80 12.48 3.93 16.34; H81 14.49 5.25 17.45; H82 13.51 7.41 18.71; H83 10.88 7.47 18.37; C84 11.20 -0.35 17.18; C85 12.30 0.37 17.81; C86 11.91 1.67 18.04; C87 10.55 1.81 17.66; C88 10.09 0.60 17.15; H89 11.01 -1.40 17.41; H90 13.27 -0.06 17.99; H91 12.54 2.46 18.43; H92 9.96 2.71 17.77; H93 9.05 0.32 16.99"}, "notes_on_the_results": {"doubts": ["The barrier counts from intermediate 1, in which a bond has already changed, and which lies 0.40 eV below the whole adsorbed gas."]}, "run_times": ["search for the step's paths with the learned potential PET-MAD and D3(BJ) (93 atoms): 10,958 s on 16 vCPUs (AMD EPYC).", "first guesses at the step's saddles with the learned potential PET-MAD and D3(BJ) (93 atoms): 211 s on 16 vCPUs (Intel Xeon).", "searches for saddles and their ends with a learned potential, and not DFT, 3 runs (93 atoms): 29 to 480 s each on one shared H100.", "relaxations with a learned potential, and not DFT, 2 runs (93 atoms): 29 to 65 s each on one shared H100.", "checks of the proposed structures with the learned potential PET-MAD and D3(BJ), 2 runs (93 atoms): 22 to 735 s each on 8 vCPUs (AMD EPYC).", "r²SCAN+rVV10 relaxation in our DFT code, with the learned potential PET-MAD choosing the steps, 9 runs (72 to 93 atoms): 66 to 295 s each on 16 vCPUs (AMD EPYC, Intel Xeon).", "r²SCAN+rVV10 single point in our DFT code, with a search for lower electronic states, 19 runs (72 to 93 atoms): 200 to 590 s each on 16 vCPUs (AMD EPYC, AMD EPYC 9755, Intel Xeon, Intel Xeon 6975P-C, Intel Xeon Platinum 8488C).", "r²SCAN+rVV10 relaxation of a molecule in our DFT code, with the learned potential PET-MAD choosing the steps (21 atoms): 48 s on 8 vCPUs (AMD EPYC).", "r²SCAN+rVV10 single point of a molecule in our DFT code, with a search for lower electronic states, 2 runs (21 atoms): 54 to 75 s each on 8 vCPUs (AMD EPYC, Intel Xeon).", "r²SCAN+rVV10 search for saddles and their ends in our DFT code, with the learned potential PET-MAD choosing the steps, 3 runs (93 atoms): 4,809 to 9,592 s each on 16 vCPUs (AMD EPYC, Intel Xeon).", "search for the lowest product with the learned potential PET-MAD and D3(BJ) (93 atoms): 491 s on 16 vCPUs (AMD EPYC).", "rev-vdW-DF2 single point in our DFT code, with a search for lower electronic states, 2 runs (72 to 93 atoms): 126 to 157 s each on 16 vCPUs (AMD EPYC).", "RPBE single point in our DFT code, with a search for lower electronic states, 2 runs (72 to 93 atoms): 99 to 366 s each on 16 vCPUs (AMD EPYC, Intel Xeon).", "HSE06-D3(BJ) single point in our DFT code, with a search for lower electronic states (93 atoms): 24 s on one H100.", "r²SCAN+rVV10 single point in our DFT code, with a search for lower electronic states, 2 runs (72 to 93 atoms): 223 to 342 s each on 32 vCPUs (AMD EPYC, Intel Xeon).", "rev-vdW-DF2 single point of a molecule in our DFT code, with a search for lower electronic states (21 atoms): 42 s on 8 vCPUs (AMD EPYC).", "RPBE single point of a molecule in our DFT code, with a search for lower electronic states (21 atoms): 18 s on 8 vCPUs (AMD EPYC).", "HSE06-D3(BJ) single point of a molecule in our DFT code, with a search for lower electronic states (21 atoms): 9 s on one H200.", "HSE06-D3(BJ) single point in our DFT code, with a search for lower electronic states (72 atoms): 24 s on one H200.", "rev-vdW-DF2 single points on 7 structures in our DFT code, with a search for lower electronic states (93 atoms): 2,100 s on 16 vCPUs (Intel Xeon).", "RPBE single points on 7 structures in our DFT code, with a search for lower electronic states (93 atoms): 3,334 s on 16 vCPUs (Intel Xeon).", "HSE06-D3(BJ) single points on 7 structures in our DFT code, with a search for lower electronic states (93 atoms): 191 s on one H100.", "r²SCAN+rVV10 single points on 7 structures in our DFT code, with a search for lower electronic states (93 atoms): 3,146 s on 32 vCPUs (Intel Xeon).", "r²SCAN+rVV10 force constants by finite differences in our DFT code, 8 runs (72 to 93 atoms): 572 to 3,503 s each on 16 vCPUs (AMD EPYC, Intel Xeon).", "r²SCAN+rVV10 force constants by finite differences in our DFT code (21 atoms): 329 s on 8 vCPUs (AMD EPYC)."]}